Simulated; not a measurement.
{"formula": "AuSn", "space_group": "P6_3/mmc", "property": "relaxed structure and ground state", "method": {"name": "LDA", "program": "dft", "in_general": "The crystal is relaxed with density functional theory in a plane-wave PAW code, using LDA, the local density approximation, with spin. DFT starts from a learned potential's guess (PET-MAD or PET-OMat) where that lies near the starting structure, and from the starting structure too where the guess goes far. A few collinear magnetic orders are tried wherever a moment survives, and the relaxation keeps the starting symmetry unless such an order lowers it. All this is at 0 K, for perfectly ordered crystals, without zero-point energy, spin–orbit coupling, a Hubbard U or long-range dispersion forces.", "caveats": ["Its PAW files were made for PBE, and in tests two programs' LDA formation energies typically differed by 0.01 eV per atom, and by 0.02 in oxides."]}, "structure": {"cell": {"a": 4.292, "c": 5.504}, "sites": [["Au", "2a", 0, 0, 0], ["Sn", "2c", "1/3", "2/3", 0.25]], "relaxed_in": "LDA", "starting_structure": "a measured one from the Crystallography Open Database", "before_relaxation": {"space_group": "P6_3/mmc", "cell": {"a": 4.323, "c": 5.523}, "sites": [["Au", "2a", 0, 0, 0], ["Sn", "2c", "1/3", "2/3", 0.25]]}}, "values": {"volume_Å3_per_atom": 21.95, "density_g_per_cm3": 11.94, "formation_energy_eV_per_atom": -0.205, "band_gap_eV": 0.0, "magnetic_order": "none"}, "measured": ["Measured at an unlisted temperature: a = 4.323 Å and c = 5.523 Å (Zeitschrift für Physikalische Chemie, Abteilung B: Chemie der Elementarprozesse, Aufbau der Materie 14, 91, 1931; COD 1510301). Cells that old were often given in kX units, and so may be 0.2% too short. The relaxed volume is 1.8% smaller."], "notes_on_the_results": {"notes": ["Relaxed AuSn: space group P6_3/mmc, 4 atoms in the primitive cell, 21.95 Å³ per atom, 11.94 g/cm³", "Neighbours: Au has 2 Au at 2.75 Å and 6 Sn at 2.83 Å. Sn has 6 Au at 2.83 Å. The shortest Sn–Sn distance is 3.70 Å.", "Formation energy: −0.205 eV per atom, from fcc Au (space group Fm-3m) and white Sn (space group I4_1/amd; LDA puts this form 18 meV per atom lower than grey Sn).", "Magnetism: no moments. No lower state came from starting with parallel spins.", "Band gap (LDA): none, so it is a metal. The density of states at the Fermi level, averaged over about 0.1 eV, is 0.33 per eV per atom."]}, "run_times": {"this_calculation": ["LDA single point, 4 runs (4 atoms): from 4 s (108 k-points, spin-polarised) to 5 s (448 k-points, spin-polarised, light settings) on 4 vCPUs (AMD EPYC), summing to 18 s.", "LDA relaxation, 2 runs (4 atoms): 6 s (567 k-points, 4 steps) and 16 s (3,072 k-points, 5 steps) on 4 vCPUs (AMD EPYC).", "LDA single point with band energies (4 atoms, 567 k-points, bands at 201 k-points): 10 s on 4 vCPUs (AMD EPYC).", "Together these used 3.3 vCPU-minutes."]}}